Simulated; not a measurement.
{"formula": "Fr5NpO6", "space_group": "C2/m", "property": "spin–orbit splittings at the band edges", "method": {"name": "r²SCAN with spin–orbit coupling", "program": "dft", "known_error": "In our tests on 11 semiconductors with no atom heavier than tellurium, r²SCAN's split-off energies were typically 5% under the measured ones (in Carrier and Wei, arXiv:cond-mat/0403409), while its gaps are usually too narrow, and its spin splittings have had only one test against measurement (Sakano et al., arXiv:1205.3005)."}, "notes": ["The bands, and so the gap, were made self-consistent with spin–orbit coupling, with no atom moved.", "The crystal has an inversion, which with time reversal keeps every level twofold, so no band's spins are split.", "Coordinates of k are in the reciprocal axes of the conventional cell.", "The remaining notes are on the crystal's structure and ground state.", "Nearly all the compounds of Fr from which the hull is built are copies of like elements' compounds, so a missing competing phase is likelier than usual.", "Where empty 5f levels set the gap, that in r²SCAN+rVV10 can be far narrower than a hybrid functional's, and we haven't tested it against measurement.", "With spin–orbit coupling a gap in r²SCAN+rVV10 is usually too narrow, so it needn't be nearer the real one than the gap without."], "values": {"r²SCAN_gap_without_the_coupling_eV": 1.51, "r²SCAN_gap_with_the_coupling_eV": 1.2, "valence_top_at": "zone-boundary point k = (0.5, 0.5, −0.5)", "conduction_bottom_at": "zone-boundary point k = (0, 0, 0.5)", "valence_spin_splitting_meV": 0, "valence_spin_splitting_coefficient_α_eV_Å": 0, "conduction_spin_splitting_meV": 0, "conduction_spin_splitting_coefficient_α_eV_Å": 0}, "structure": {"cell": {"a": 7.2, "b": 12.464, "c": 6.943, "beta": 109.47}, "sites": [["Fr", "2a", 0, 0, 0], ["Fr", "4g", 0, 0.3329, 0], ["Fr", "4h", 0, 0.1665, 0.5], ["Np", "2d", 0, 0.5, 0.5], ["O", "4i", 0.3337, 0, 0.6896], ["O", "8j", 0.1744, 0.3861, 0.6781]], "relaxed_in": "r²SCAN+rVV10", "starting_structure": "a guess, made by putting other elements into another crystal's structure, with its cell estimated from like compounds, by learned potentials and a fit to DFT's volumes"}, "ground_state": {"method": "r²SCAN+rVV10", "program": "dft", "energy_above_hull_meV_per_atom": 0, "magnetic_order": "none"}, "notes_on_the_results": {"notes": ["Without the coupling, the valence edge at the zone-boundary point k = (0.5, 0.5, −0.5) has three levels within 380 meV. With it, the second pair of levels there lies 316 meV lower than the first, and the third 608 meV lower. The closest fit to one threefold level has a split-off energy of 367 meV. That doesn't count as a value, since levels so far apart may be unrelated, and fit by chance.", "Without the coupling, the conduction edge isn't a threefold level that lies clear of the other bands, so it gets no split-off energy."]}, "run_times": {"this_property": ["r²SCAN single point, 2 runs (12 atoms): 15 s (36 k-points) and 59 s (135 k-points) on 4 vCPUs (Intel Xeon).", "r²SCAN single point with band energies, 2 runs (12 atoms, 36 k-points): 12 s (bands at 58 k-points) and 15 s (bands at 85 k-points) on 16 vCPUs (Intel Xeon).", "r²SCAN+SOC single point with band energies (12 atoms, 36 k-points, with a search for the band edges over many further k-points): 7.2 min on 16 vCPUs (Intel Xeon).", "Together these used 2.1 vCPU-hours."]}}